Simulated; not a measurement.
{"formula": "Ba3Ru2Sn7", "space_group": "Cmmm", "property": "optical response and colour of a metal", "method": {"name": "r²SCAN", "program": "dft", "known_error": "In our tests on 21 metals, its reflectance near 633 nm missed the measured one by 4 percentage points in the median, but by 19 to 28 in copper, TiN and AuAl₂, and in an earlier test by 38 in VN."}, "notes": ["The spectrum is that of independent particles, without local fields or spin–orbit coupling. The free electrons' damping isn't calculated, but taken as 0.1 eV. The transitions between bands are smeared by 0.1 eV, and their lifetimes, which would smooth peaks and dips, are left out.", "A reflectance is a flat surface's at normal incidence, and the colour is that of its mirror reflection in daylight. They and ε are means over polarisations. The film is free-standing and has that mean ε, and the sunlight is AM1.5G. The sphere is far smaller than the wavelength, and a value for a range is a mean over photon energy.", "The lowest plasmon is taken as the first energy at which ε₁ rises through zero with an ε₂ under 2, or under 5 if that zero is sharp. The strongest peak of energy loss can lie far higher. Over 8 eV ε₁ often grazes zero, so the plasmon can be many eV wide, and another zero could have counted. Its energy hasn't been tested against measurement."], "values": {"unscreened_plasma_energy_of_free_electrons_eV": 2.42, "least_unscreened_plasma_energy_over_polarisations_eV": 1.84, "polarisation_of_plasmon_and_onset": "along c", "lowest_plasmon_eV": 11.44, "interband_onset_eV": null, "reflectance_percent": {"450 nm": 45, "550 nm": 47, "633 nm": 49, "650 nm": 51}, "permittivity_at_633_nm": {"ε1": -1.7, "ε2": 12}, "interband_ε2": {"0.5 eV": 63, "0.75 eV": 41, "1 eV": 44, "1.25 eV": 35, "1.5 eV": 20, "2 eV": 12, "3 eV": 12, "5 eV": 6.8}, "plasmonic_quality_−ε1/ε2_at_633_nm": 0.14, "colour_CIELAB": {"L*": 74, "a*": 1, "b*": 2, "C*": 2}, "sunlight_absorbed_by_an_opaque_piece_percent": 44, "daylight_through_a_10_nm_film_percent": 36, "width_of_hyperbolic_range_eV": 0.0, "absorption_of_a_small_sphere_in_water_um2_per_um3": {"400 to 700 nm": 19, "700 to 1350 nm": 6.2}, "mean_interband_ε2_from_800_to_2500_nm": 40}, "structure": {"cell": {"a": 4.921, "b": 28.212, "c": 4.965}, "sites": [["Ba", "2a", 0, 0, 0], ["Ba", "4j", 0, 0.3156, 0.5], ["Ru", "4i", 0, 0.1235, 0], ["Sn", "2c", 0.5, 0, 0.5], ["Sn", "4i", 0, 0.2168, 0], ["Sn", "4i", 0, 0.4081, 0], ["Sn", "4j", 0, 0.089, 0.5]], "relaxed_in": "r²SCAN", "starting_structure": "a calculated one from the Alexandria database"}, "ground_state": {"method": "r²SCAN", "program": "dft", "energy_above_hull_meV_per_atom": 118, "magnetic_order": "none"}, "notes_on_the_results": {"notes": ["The free electrons' plasma energy is 2.42 eV (2.4 along a, 1.8 along b and 2.9 along c). The plasmon is given for light polarised along c, where the crystal conducts best. That polarisation's ε₁ first rises through zero at 1.01 eV, but with an ε₂ of 21 that is too damped to count as a plasmon. The lowest zero that is sharp, or has little loss, is the plasmon at 11.44 eV.", "For light polarised along c, the ε₂ of the transitions between bands is already over 1 at 0.3 eV, the lowest energy that is looked at, so no onset is given. A clear window, in which it stays under 1 just above the plasmon, is looked for only where the plasmon lies under 5 eV.", "At 633 nm, by axis, ε is 2.7 + 13i along a, −9.1 + 12i along b and 1.4 + 11i along c. Depending on the polarisation, it reflects 43% along a, 65% along b and 41% along c, a contrast of 24 points.", "The absorption of a small sphere of it in water has no strong, clear peak between 0.5 and 5 eV, but rises to 73 μm² per μm³ by 5 eV. The sphere's plasmon needs ε₁ near −3.5 and a small ε₂.", "From 1.71 eV to 3.73 eV, ε₁ is negative for one polarisation and positive for another, and that is the widest of several such stretches. But to count as hyperbolic it has to be larger in size than ε₂ in both, and no such range is 0.05 eV wide. Within that stretch it comes nearest at 2.49 eV, where ε is 2.4 + 15i along a, −4.1 + 9.1i along b and 4.9 + 11i along c."]}, "run_times": {"this_property": ["r²SCAN single point with independent-particle optics (12 atoms, 243 k-points, 201 bands, k·p interpolation between the k-points): 12 min on 4 vCPUs (Intel Xeon)."]}}